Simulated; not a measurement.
{"material": "Cu(001) on W-ended WC(0001) (tungsten carbide structure)", "family": "metal films on conducting carbides and nitrides", "design": {"metal": "Cu(001)", "substrate": "WC(0001):W"}, "interface": "Cu(001) on W-ended WC(0001) (tungsten carbide structure)", "metal_structure": "fcc", "model": "A clean film on a clean face, at 0 K. It is strained to a common cell with at least six of its atoms to a layer, and never to a smaller one or a multiple of that, even where the two lattices match, so it usually meets the face at many different sites. The work of adhesion is the work to part them, or twice the metal's surface energy if that is less. The contact angle follows from it by the Young–Dupré equation.", "method": "r²SCAN+rVV10 with PAW at 450 eV, in the DFT code. The learned potential PET-MAD searched for the face's reconstruction and the film's placing, and DFT relaxed the lowest that it found, with the ceramic's lower half held and the film's outer layers rigid. There is no dipole correction. Each material's crystal and surface energy, and an insulator's band edges, were calculated once beforehand, and aren't among this design's timed runs.", "check_against_measurements": {"summary": "The work of adhesion was compared with published wetting, mostly read at second hand (Samsonov 1980, Xiao 1996, Nicholas 1998, Frage 2002, and others). Nearly all is of liquid drops, whose works were divided by 0.78, the median ratio of the liquids' measured tensions to the calculated surface energies. Only six pairs on these crystals were scored, too few for a verdict. Changes between Ag, Cu, Co and Ni on TiN were 0.89 J/m² off, against 1.68 for predicting none. The one change of substrate was 2.7 J/m² off, against a single doubtful angle for Co on ZrN, so the least change is supported only for a change of metal. On TiN and TiC, Ag, Cu, Co and Sn came out 0.5 to 1.2 J/m² too high. Pairs that reacted in the laboratory or were disputed were left out, though some are allowed here, such as Co on TiC. The angle was not scored, and the height is unchecked. Those six are all on the rock salt structure. Two that were found later, Cu on Mo₂C and Ag on Ti₂SnC, were missed by 0.1 and 0.2 J/m². The second was calculated to wet fully, so its value is just twice silver's surface energy. The other structures are unchecked, as are films of Sb, Bi and compounds.", "properties": {"work of adhesion": {"bar": "missed, with an error in a change of 1.30 J/m² where at most 0.45 was allowed, on 4 independent changes where 8 were needed", "least_change_taken_as_resolved": "1.5 J/m²"}}}, "work_of_adhesion_J_per_m2": 4.04, "work_to_part_J_per_m2": 4.39, "work_to_part_before_sides_relax_J_per_m2": 4.49, "work_to_part_by_PET_MAD_J_per_m2": 4.01, "given_back_as_sides_relax_J_per_m2": {"film": 0.06, "ceramic": 0.04}, "contact_angle_degrees": 0, "metal_surface_energy_J_per_m2": 2.02, "ceramic_surface_energy_mean_of_both_faces_J_per_m2": 5.39, "first_layer_above_highest_ceramic_atom_angstrom": 2.14, "first_layer_to_nearest_ceramic_atom": {"Cu–W": {"least_angstrom": 2.54, "mean_angstrom": 2.57, "film_atoms": 8, "film_atoms_near_the_least": 8, "near_means_within_angstrom": 0.35}, "Cu–C": {"least_angstrom": 3.52, "mean_angstrom": 3.63, "film_atoms": 8, "film_atoms_near_the_least": 8, "near_means_within_angstrom": 0.35}}, "in_the_top_angstrom_of_a_cell_of_the_bare_face": "1 W", "area_angstrom2": 51.2, "film_principal_strains": [0.0101, -0.0003], "angle_as_laid_between_film_shortest_in_plane_bond_and_face_shortest_repeat_degrees": 0.0, "k_mesh": [5, 3, 1], "structure_relaxed_by_PET_MAD": {"cell_angstrom": [[4.36, 2.517, 0.0], [-7.267, 7.552, 0.0], [0.0, 0.0, 25.363]], "elements": ["W", "W", "W", "W", "W", "W", "W", "C", "C", "C", "C", "C", "C", "C", "W", "W", "W", "W", "W", "W", "W", "C", "C", "C", "C", "C", "C", "C", "W", "W", "W", "W", "W", "W", "W", "C", "C", "C", "C", "C", "C", "C", "Cu", "Cu", "Cu", "Cu", "Cu", "Cu", "Cu", "Cu", "Cu", "Cu", "Cu", "Cu", "Cu", "Cu", "Cu", "Cu", "Cu", "Cu", "Cu", "Cu", "Cu", "Cu", "Cu", "Cu", "Cu", "Cu", "Cu", "Cu", "Cu", "Cu", "Cu", "Cu"], "positions_angstrom": [[-4.394, 7.607, 12.307], [-2.94, 5.076, 12.289], [-1.421, 7.494, 12.31], [-1.462, 2.507, 12.282], [0.014, 5.011, 12.332], [0.024, -0.055, 12.291], [1.438, 2.544, 12.331], [-4.37, 5.89, 10.899], [-2.907, 3.364, 10.91], [-1.447, 5.861, 10.895], [2.914, 3.349, 10.909], [0.0, 3.358, 10.895], [-2.898, 8.374, 10.898], [1.445, 0.852, 10.895], [-4.362, 7.554, 9.475], [-2.907, 5.036, 9.474], [-1.452, 7.55, 9.475], [-1.452, 2.518, 9.474], [0.001, 5.034, 9.478], [0.001, -0.001, 9.474], [1.453, 2.519, 9.477], [-4.36, 5.874, 8.089], [-2.907, 3.356, 8.089], [-1.453, 5.874, 8.089], [2.907, 3.356, 8.089], [0.0, 3.356, 8.089], [-2.907, 8.391, 8.089], [1.453, 0.839, 8.089], [-4.363, 7.553, 6.59], [-2.91, 5.036, 6.59], [-1.456, 7.553, 6.59], [-1.456, 2.518, 6.59], [-0.003, 5.036, 6.59], [4.357, 2.518, 6.59], [1.45, 2.518, 6.59], [-4.367, 5.874, 5.5], [-2.913, 3.357, 5.5], [-1.46, 5.874, 5.5], [2.9, 3.357, 5.5], [-0.007, 3.357, 5.5], [-2.913, 8.392, 5.5], [1.447, 0.84, 5.5], [-1.948, 11.042, 14.482], [-3.22, 13.264, 14.483], [-4.505, 15.477, 14.482], [-5.805, 17.689, 14.48], [0.156, 12.325, 14.503], [-1.114, 14.483, 14.523], [-6.71, 14.14, 14.507], [-7.95, 16.36, 14.482], [-2.43, 9.32, 16.278], [-3.701, 11.521, 16.272], [-4.971, 13.72, 16.272], [-6.24, 15.921, 16.277], [-0.248, 10.567, 16.297], [-1.53, 12.767, 16.322], [-2.805, 14.974, 16.324], [-4.07, 17.185, 16.3], [-1.977, 11.045, 18.082], [-3.249, 13.248, 18.082], [-4.52, 15.45, 18.082], [-5.792, 17.653, 18.082], [0.203, 12.304, 18.082], [-1.069, 14.507, 18.082], [-6.7, 14.192, 18.082], [-7.972, 16.394, 18.082], [-2.431, 9.315, 19.863], [-3.703, 11.517, 19.863], [-4.974, 13.72, 19.863], [-6.246, 15.922, 19.863], [-0.251, 10.573, 19.863], [-1.523, 12.776, 19.863], [-2.794, 14.978, 19.863], [-4.066, 17.181, 19.863]]}, "structure_relaxed_by_DFT": {"cell_angstrom": [[4.36, 2.517, 0.0], [-7.267, 7.552, 0.0], [0.0, 0.0, 25.363]], "elements": ["W", "W", "W", "W", "W", "W", "W", "C", "C", "C", "C", "C", "C", "C", "W", "W", "W", "W", "W", "W", "W", "C", "C", "C", "C", "C", "C", "C", "W", "W", "W", "W", "W", "W", "W", "C", "C", "C", "C", "C", "C", "C", "Cu", "Cu", "Cu", "Cu", "Cu", "Cu", "Cu", "Cu", "Cu", "Cu", "Cu", "Cu", "Cu", "Cu", "Cu", "Cu", "Cu", "Cu", "Cu", "Cu", "Cu", "Cu", "Cu", "Cu", "Cu", "Cu", "Cu", "Cu", "Cu", "Cu", "Cu", "Cu"], "positions_angstrom": [[-4.392, 7.592, 12.28], [-2.942, 5.067, 12.266], [-1.435, 7.506, 12.282], [-1.469, 2.505, 12.262], [0.002, 5.012, 12.3], [0.012, -0.047, 12.267], [1.433, 2.534, 12.299], [-4.37, 5.892, 10.911], [-2.908, 3.367, 10.922], [-1.45, 5.859, 10.908], [2.915, 3.349, 10.921], [-0.006, 3.354, 10.908], [-2.896, 8.374, 10.91], [1.442, 0.851, 10.907], [-4.362, 7.555, 9.463], [-2.909, 5.036, 9.463], [-1.452, 7.549, 9.464], [-1.454, 2.517, 9.463], [0.001, 5.034, 9.467], [0.0, -0.002, 9.463], [1.453, 2.519, 9.467], [-4.36, 5.874, 8.089], [-2.907, 3.356, 8.089], [-1.453, 5.874, 8.089], [2.907, 3.356, 8.089], [0.0, 3.356, 8.089], [-2.907, 8.391, 8.089], [1.453, 0.839, 8.089], [-4.363, 7.553, 6.59], [-2.91, 5.036, 6.59], [-1.456, 7.553, 6.59], [-1.456, 2.518, 6.59], [-0.003, 5.036, 6.59], [4.357, 2.518, 6.59], [1.45, 2.518, 6.59], [-4.367, 5.874, 5.5], [-2.913, 3.357, 5.5], [-1.46, 5.874, 5.5], [2.9, 3.357, 5.5], [-0.007, 3.357, 5.5], [-2.913, 8.392, 5.5], [1.447, 0.84, 5.5], [-1.863, 11.015, 14.415], [-3.182, 13.281, 14.416], [-4.486, 15.558, 14.415], [-5.786, 17.795, 14.43], [0.173, 12.395, 14.466], [-1.087, 14.504, 14.49], [-6.646, 14.125, 14.47], [-7.849, 16.327, 14.433], [-2.377, 9.347, 16.225], [-3.654, 11.546, 16.215], [-4.926, 13.749, 16.215], [-6.192, 15.955, 16.223], [-0.207, 10.599, 16.24], [-1.502, 12.787, 16.264], [-2.777, 14.99, 16.266], [-4.025, 17.206, 16.243], [-1.939, 11.068, 18.017], [-3.211, 13.27, 18.017], [-4.482, 15.473, 18.017], [-5.754, 17.675, 18.017], [0.241, 12.326, 18.017], [-1.031, 14.529, 18.017], [-6.662, 14.214, 18.017], [-7.934, 16.417, 18.017], [-2.393, 9.337, 19.797], [-3.665, 11.54, 19.797], [-4.937, 13.742, 19.797], [-6.208, 15.945, 19.797], [-0.213, 10.596, 19.797], [-1.485, 12.798, 19.797], [-2.757, 15.001, 19.797], [-4.028, 17.203, 19.797]]}, "work_of_adhesion_is_capped": "The calculated work to part is larger than the metal's own work of cohesion, so the work of adhesion is the latter. The work to part is the interface's, and a margin of under about 0.1 J/m² doesn't settle which would break first.", "run_times": ["search of a film's placings with PET-MAD (74 atoms): 53 s on 16 vCPUs (AMD EPYC).", "r²SCAN+rVV10 relaxation of a slab, 5 runs (32 to 74 atoms): 46 to 144 s each on 16 vCPUs (AMD EPYC)."]}